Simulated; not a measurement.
{"formula": "Y3Co13B2", "space_group": "P6/mmm", "property": "magnetic ground state among collinear orders", "method": {"name": "r²SCAN", "program": "dft", "known_error": "On metals of V to Ni other than oxides and halides in our tests, it told rightly whether a magnet has a net moment or is an antiferromagnet in 82 of 96, made strong magnets' net moments 14% too large on average, and gave moments to 13 of 22 that have no magnetic order. Its competing phases and elements may have used one too. Put on one zero, their energies agreed within 0.13 meV per atom in nine of ten, but about one magnetic run in fifty ended in another state."}, "notes": ["The moments are spins alone, and a site's is that within a sphere whose radius is about 0.4 of its atom's shortest bond.", "A label such as Y1 counts that element's sites, in the structure's order.", "Moments that are too large can reverse the polarisation's sign, as they do in iron.", "r²SCAN puts the magnetic metals Cr, Fe and Co too low in energy beside many of their compounds, so one that has been made can seem unstable, most of all where that element is among its competing phases.", "In our tests r²SCAN made most magnetic metals' net moments too large, a few by over half. A weak moment can be several times too large, and even a large one may not be real."], "caution": "Some of these results are doubtful; see the notes after them.", "values": {"magnetic_order": "ferromagnetic", "kind_of_order_is_decided_in_this_method": true, "net_moment_μB_per_formula_unit": 17.38, "magnetisation_T": 0.88, "site_moments_μB": {"Y1": -0.21, "Y2": -0.23, "Co1": 1.89, "Co2": 1.92, "Co3": 1.17, "B": -0.07}, "spin_polarisation_at_fermi_level_percent": -67, "list_of_orders": [{"order": "parallel spins", "energy_meV_per_magnetic_atom": -2.9}, {"order": "spins opposed in none of the Co1–Co2 pairs at 2.38 Å, none of the Co2–Co3 pairs at 2.44 Å and all of the Co3–Co3 pairs at 2.91 Å", "energy_meV_per_magnetic_atom": 5.1}, {"order": "spins opposed in 1/3 of the Co1–Co2 pairs at 2.38 Å, none of the Co2–Co3 pairs at 2.44 Å and none of the Co3–Co3 pairs at 2.91 Å", "energy_meV_per_magnetic_atom": 67}, {"order": "spins opposed in all of the Co1–Co2 pairs at 2.38 Å, none of the Co2–Co3 pairs at 2.44 Å and all of the Co3–Co3 pairs at 2.91 Å", "energy_meV_per_magnetic_atom": 149}]}, "structure": {"cell": {"a": 5.006, "c": 10.611}, "sites": [["Y", "1a", 0, 0, 0], ["Y", "2e", 0, 0, 0.3199], ["Co", "3g", 0.5, 0, 0.5], ["Co", "4h", "1/3", "2/3", 0.3218], ["Co", "6i", 0.5, 0, 0.137], ["B", "2c", "1/3", "2/3", 0]], "relaxed_in": "r²SCAN", "starting_structure": "a calculated one from the Materials Project"}, "ground_state": {"method": "r²SCAN", "program": "dft", "energy_above_hull_meV_per_atom": 52}, "notes_on_the_results": {"notes": ["By their coarse meshes of k-points, the list's energies can be several meV off.", "The polarisation is averaged over about 0.1 eV, and is negative since it favours the minority spin.", "This is the lowest state found from 15 collinear starts. The list's distances and energies, per Co, are from rougher runs with fewer k-points, on the structure relaxed from parallel spins. With the two compared states relaxed and with the full k-points, the best other state lies 4.4 meV per Co higher. The list leaves out further states, from +126 up."]}}